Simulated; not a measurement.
{"formula": "La3FeGa5", "space_group": "P-62m", "property": "Bader charges", "method": {"name": "r²SCAN, with Bader's analysis of the density", "program": "our DFT code", "known_error": "In our tests on over 100 crystals, our DFT code's and VASP's mean charges of an element differed by 0.01 e in the median, and by about 0.3 e at most, in perchlorates, where our DFT code's match a calculation with all the electrons."}, "notes": ["Sites are numbered by element in the order of the structure's list, and are given only where an element's atoms differ by 0.05 e or more.", "A Bader charge is not an oxidation state: in a salt it's usually smaller, and in an alloy it also counts how the atoms share the space.", "Our own script averages the atoms' charges, and gives any maximum of the density on a bond between two like atoms of a non-metal or metalloid to those atoms.", "Electrons between the atoms, as in an electride, count as an atom's unless the density has a maximum there.", "The remaining notes are on the crystal's structure and ground state.", "r²SCAN puts the magnetic metals Cr, Fe and Co too low in energy beside many of their compounds, so one that has been made can seem unstable, most of all where that element is among its competing phases.", "r²SCAN can give a metal moments that are too large, or that the real one lacks, and can choose the wrong order."], "caution": "The crystal's structure or ground state is in some doubt; see the notes after the results.", "structure": {"cell": {"a": 7.293, "c": 4.397}, "sites": [["La", "3f", 0.4069, 0, 0], ["Fe", "1a", 0, 0, 0], ["Ga", "2d", "1/3", "2/3", 0.5], ["Ga", "3g", 0.768, 0, 0.5]], "relaxed_in": "r²SCAN", "starting_structure": "a guess, made by putting other elements into a known structure and scaling its cell"}, "values": {"mean_charges_e": {"La": 1.3, "Fe": -0.33, "Ga": -0.72}, "charges_of_unlike_sites_e": {"Ga1": -1.03, "Ga2": -0.5}, "mean_basin_volumes_Å3": {"La": 23.1, "Fe": 18.0, "Ga": 23.0}}, "ground_state": {"method": "r²SCAN", "program": "our DFT code", "energy_above_hull_meV_per_atom": 183, "magnetic_order": "antiferromagnetic"}, "notes_on_the_results": {"notes": ["The remaining notes are on the crystal's structure and ground state.", "In its magnetic order, a distortion strains the crystal by up to 0.3% and shifts atoms by up to 0.05 Å, which is averaged out in the structure that is given."]}, "run_times": {"this_property": ["Our DFT code, r²SCAN single point with Bader charges (18 atoms, 240 k-points, spin-polarised): 72 s on 16 vCPUs (Intel Xeon)."]}}